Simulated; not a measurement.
{"formula": "ScTaVO6", "space_group": "P4_2nm", "property": "piezoelectric response", "method": {"name": "r²SCAN+U (U = 1 eV on V), from the Berry phases and stresses of strained cells, the Born charges and the vibrations at Γ, at 0 K", "program": "dft", "known_error": "In our tests of r²SCAN on three crystals like wurtzite, d₃₃ was 2 to 20% from the measured one, and a soft crystal's coefficients, or those whose electrons' and atoms' parts largely cancel, can be much further off; none of those tests was on a magnet."}, "notes": ["The values leave out spin–orbit coupling.", "The remaining notes are on the crystal's structure and ground state.", "r²SCAN+U can choose the wrong magnetic order, or give one to a crystal that really has none.", "A U can give moments to a compound with one d electron that really has none, as it does the metal SrVO₃, and VO₂, whose ions really pair."], "values": {"largest_longitudinal_e_C_per_m2": null, "largest_longitudinal_d_pC_per_N": null, "largest_shear_d_pC_per_N": null, "size_of_hydrostatic_d_pC_per_N": null, "largest_longitudinal_g_mV_m_per_N": null, "largest_thickness_coupling_k2_percent": null, "largest_shear_thickness_coupling_k2_percent": null, "largest_clamped_film_e31f_C_per_m2": null, "largest_harvesting_figure_GPa": null, "e_C_per_m2": null, "d_pC_per_N": null}, "structure": {"cell": {"a": 4.66, "c": 9.236}, "sites": [["Sc", "2a", 0, 0, 0], ["Ta", "2a", 0, 0, 0.3382], ["V", "2a", 0, 0, 0.6698], ["O", "4c", 0.1871, 0.1871, 0.5052], ["O", "4c", 0.201, 0.201, 0.8274], ["O", "4c", 0.2107, 0.2107, 0.1803]], "relaxed_in": "r²SCAN+U (U = 1 eV on V)", "starting_structure": "a calculated one from the Alexandria database"}, "ground_state": {"method": "r²SCAN+U", "program": "dft", "energy_above_hull_meV_per_atom": 50, "magnetic_order": "ferromagnetic"}, "notes_on_the_results": {"notes": ["No reliable coefficients were found. A vibration at Γ is imaginary, at 86i cm⁻¹, so in r²SCAN+U the crystal would distort, unless zero-point motion or heat holds it. The response to a strain is given only at a minimum. That vibration's kinetic energy is 36% Ta, 31% O and 31% V. Moving the atoms along the vibration at 86i cm⁻¹ would lower the space group to Cm or Pc, or further, depending on how its components are combined."]}, "run_times": {"this_property": ["r²SCAN+U finite-difference Γ-point phonons with their ground state (18 atoms, 128 k-points, spin-polarised): 4.3 min on 16 vCPUs (AMD EPYC).", "r²SCAN+U single point with Berry-phase polarisation, 22 runs (18 atoms, 256 k-points, spin-polarised): 14 s to 1.9 min each on 16 vCPUs, summing to 16 min.", "HSE06 single point (18 atoms, 75 k-points, spin-polarised): 3.2 min on 16 vCPUs (AMD EPYC).", "HSE06 DFPT permittivity and Born charges with their ground state (18 atoms, 75 k-points, further k-points of its own for the field's response, spin-polarised): 3.9 min on 32 vCPUs (AMD EPYC).", "Together these used 8.5 vCPU-hours."]}}